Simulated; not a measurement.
{"material": "BiGa₀.₅Sc₀.₅O₃/BaSnO₃ on Sr₀.₅Pb₀.₅SnO₃(001)", "family": "junctions of perovskite oxides", "design": {"substrate": "Sr0.5Pb0.5SnO3", "face": "001", "first": "BiGa0.5Sc0.5O3", "second": "BaSnO3"}, "junction": "BiGa₀.₅Sc₀.₅O₃/BaSnO₃ on Sr₀.₅Pb₀.₅SnO₃(001)", "structure": "perovskite", "substrate": "Sr₀.₅Pb₀.₅SnO₃", "face": "(001)", "method": {"program": "dft", "version": "0.2.0 for most permittivities and relaxations of superlattices", "settings": "PAW at 520 eV. Each layer is relaxed in r²SCAN as a strained bulk crystal. Its band edges are those of a dielectric-dependent hybrid, which is PBE0 with its share of exact exchange set once to the inverse of the layer's electronic permittivity in r²SCAN. r²SCAN adds the shifts from a finer k-mesh and from spin–orbit coupling. The potentials at the atoms of an r²SCAN superlattice line up the two layers, whose middles are held while the interfaces relax, and the barriers are the mean of its two interfaces'."}, "check_against_measurements": {"summary": "The barrier for holes was compared with five measured junctions (Schafranek et al., 2011; Treske et al., 2015; Baniecki et al., 2017; Kim et al., 2019; Hoffmann et al., 2026), which are too few for a verdict. Two of the five are photoemission values that their authors think 0.3 and 0.4 eV too small, and two more junctions were left out since laboratories disagree. Its mean error was 0.58 eV in a value, more than the measured values' mean size of 0.34 eV, and 0.43 eV in a change between two junctions, which beats predicting no change (0.73 eV) only through one of the five. Two barriers calculated as 1.1 eV were measured as 0.16 and 0.30 eV, and one calculated as −0.54 eV as 0.15 eV. HSE06, which hadn't been chosen beforehand, did better on the same five, with 0.37 eV in a value and 0.16 eV in a change. The barrier for electrons did worse than predicting no change, with a mean error of 1.2 eV on six junctions, whose values were derived from valence offsets and gaps, or from tunnelling fits that their authors call underestimates (Kim et al., 2017 and 2019; Cho et al., 2021). Alloys and the gaps are unchecked.", "properties": {"barrier for holes": {"bar": "missed, with too few cases, an error in a change of 0.43 eV, against a bar of 0.35 and 0.73 for predicting no change, and an error in a value of 0.58 eV, against a bar of 0.17", "least_change_taken_as_resolved": "0.75 eV"}}, "failed": {"barrier for electrons": "an error in a change of 0.83 eV, against a bar of 0.13 and 0.27 for predicting no change"}}, "warnings": "An alloy is one small ordered cell, the interfaces are undoped, and the atoms don't vibrate. Whether a layer could be grown, or would relax its strain, separate or take another structure, is untested. Each bulk layer keeps a centre of inversion, so a ferroelectric is calculated unpolarised. The superlattice's free planes can polarise. In five junctions with a titanate, barring their moves in the plane changed the r²SCAN line-up by up to 0.05 eV. Relaxed in the DFT code's r²SCAN, eleven alloys' lattice constants lay from 0.1% below to 0.8% above the interpolated ones, so an alloy's strains can be out by that much. Two B cations in equal amounts are in rock-salt order, whose gap may be far from a random alloy's. The layers share an AO plane at one interface and a BO₂ plane at the other, and the barriers are the mean of the two. Those planes leave no charge even where the cations' valences differ, so any electron gas is left out.", "definitions": "The barrier for electrons is the second layer's conduction edge less the first's, and that for holes is the first's valence edge less the second's. Of the four methods, the last is the result, and the only one that the check against measurements speaks of. The substrate only sets the lattice in the plane. Strain is positive under tension, against a lattice that in an alloy is interpolated linearly between calculated ones.", "barriers_from_the_first_layer_into_the_second_eV": {"r²SCAN": {"electrons": -1.535, "holes": 0.293}, "HSE06": {"electrons": -1.595, "holes": 0.586}, "dielectric-dependent hybrid": {"electrons": -1.465, "holes": 0.856}, "that hybrid with spin–orbit coupling": {"electrons": -1.079, "holes": 0.813}}, "calculated_alignment": "staggered (type II)", "layers": [{"material": "BiGa₀.₅Sc₀.₅O₃", "is_an_ordered_model_of_an_alloy": true, "strains_along_the_cell_vectors_in_the_plane_percent": [2.68, 2.68], "principal_strains_in_the_plane_percent": [2.68, 2.68], "strain_along_the_growth_percent": -0.13, "mean_bonds_A": {"Ga–O": 2.007, "Sc–O": 2.128}, "mean_B_O_B_angles_degrees": {"in the plane": 153.8, "across the plane": 152.1}, "electronic_permittivity_r2scan": 5.57, "share_of_exact_exchange": 0.179, "orbitals_of_the_edges_r2scan": {"valence": {"O 2p": 0.837, "Ga 4p": 0.007, "Sc 3d": 0.011, "Bi 6s": 0.109, "Bi 6p": 0.024}, "conduction": {"O 2s": 0.13, "O 2p": 0.087, "Sc 4s": 0.018, "Sc 3d": 0.196, "Bi 6s": 0.013, "Bi 6p": 0.554}}, "gap_eV": {"r²SCAN": 3.103, "HSE06": 3.838, "dielectric-dependent hybrid": 3.998, "that hybrid with spin–orbit coupling": 3.66}, "structure_before_relaxing_A": {"symbols": ["O", "O", "O", "O", "O", "O", "O", "O", "O", "O", "O", "O", "Ga", "Sc", "Sc", "Ga", "Bi", "Bi", "Bi", "Bi"], "cell": [[5.741, 0.0, 0.0], [0.0, 5.741, 0.0], [0.0, 0.0, 7.782388]], "positions": [[1.291725, 1.578775, -0.194556], [4.162225, 1.291725, 0.194556], [1.578775, 4.449275, -0.194556], [4.449275, 4.162225, 0.194556], [0.287055, 0.0, 1.945597], [2.583445, 2.8705, 1.945597], [1.578775, 1.291725, 4.085751], [4.449275, 1.578775, 3.696638], [1.291725, 4.162225, 4.085751], [4.162225, 4.449275, 3.696638], [-0.287055, 0.0, 5.836791], [3.157555, 2.8705, 5.836791], [0.0, 0.0, 0.0], [2.8705, 2.8705, 0.0], [0.0, 0.0, 3.891194], [2.8705, 2.8705, 3.891194], [2.8705, 0.0, 1.945597], [0.0, 2.8705, 1.945597], [2.8705, 0.0, 5.836791], [0.0, 2.8705, 5.836791]]}, "structure_after_relaxing_A": {"symbols": ["O", "O", "O", "O", "O", "O", "O", "O", "O", "O", "O", "O", "Ga", "Sc", "Sc", "Ga", "Bi", "Bi", "Bi", "Bi"], "cell": [[5.741, 0.0, 0.0], [0.0, 5.741, 0.0], [-0.004978, -0.213126, 7.896452]], "positions": [[1.075605, 1.50537, 7.703341], [4.228986, 1.270382, 0.420185], [1.507035, 4.257493, 7.476267], [4.660416, 4.022504, 0.193111], [0.439518, 0.161965, 1.905956], [2.428493, 2.601973, 2.04227], [1.787427, 1.045441, 4.141337], [4.380024, 1.493556, 3.528041], [1.355997, 4.034319, 4.368411], [3.948594, 4.482433, 3.755115], [5.296504, -0.37509, 5.990496], [3.307528, 2.925902, 5.854182], [0.0, 0.0, -0.0], [2.8705, 2.8705, -0.0], [-0.002489, -0.106563, 3.948226], [2.868011, 2.763937, 3.948226], [2.872997, 0.296798, 2.20621], [-0.004987, 2.467139, 1.742016], [2.863024, -0.509924, 5.690242], [8e-06, 3.060735, 6.154436]]}}, {"material": "BaSnO₃", "is_an_ordered_model_of_an_alloy": false, "strains_along_the_cell_vectors_in_the_plane_percent": [-1.73, -1.73], "principal_strains_in_the_plane_percent": [-1.73, -1.73], "strain_along_the_growth_percent": 1.15, "mean_bonds_A": {"Sn–O": 2.05}, "mean_B_O_B_angles_degrees": {"in the plane": 179.6, "across the plane": 179.8}, "electronic_permittivity_r2scan": 4.27, "share_of_exact_exchange": 0.234, "orbitals_of_the_edges_r2scan": {"valence": {"O 2p": 1.0}, "conduction": {"O 2s": 0.27, "Sn 5s": 0.68, "Ba 5s": 0.007, "Ba 6s": 0.043}}, "gap_eV": {"r²SCAN": 1.861, "HSE06": 2.829, "dielectric-dependent hybrid": 3.389, "that hybrid with spin–orbit coupling": 3.394}, "structure_before_relaxing_A": {"symbols": ["O", "O", "O", "O", "O", "O", "O", "O", "O", "O", "O", "O", "Sn", "Sn", "Sn", "Sn", "Ba", "Ba", "Ba", "Ba"], "cell": [[5.741, 0.0, 0.0], [0.0, 5.741, 0.0], [0.0, 0.0, 8.348906]], "positions": [[1.291725, 1.578775, -0.208719], [4.162225, 1.291725, 0.208719], [1.578775, 4.449275, -0.208719], [4.449275, 4.162225, 0.208719], [0.287056, 0.0, 2.087227], [2.583444, 2.8705, 2.087227], [1.291725, 1.578775, 4.383172], [4.162225, 1.291725, 3.965735], [1.578775, 4.449275, 4.383172], [4.449275, 4.162225, 3.965735], [-0.287056, 0.0, 6.26168], [3.157556, 2.8705, 6.26168], [0.0, 0.0, 0.0], [2.8705, 2.8705, 0.0], [0.0, 0.0, 4.174453], [2.8705, 2.8705, 4.174453], [2.8705, 0.0, 2.087227], [0.0, 2.8705, 2.087227], [2.8705, 0.0, 6.26168], [0.0, 2.8705, 6.26168]]}, "structure_after_relaxing_A": {"symbols": ["O", "O", "O", "O", "O", "O", "O", "O", "O", "O", "O", "O", "Sn", "Sn", "Sn", "Sn", "Ba", "Ba", "Ba", "Ba"], "cell": [[5.741, 0.0, 0.0], [0.0, 5.741, 0.0], [0.0, 0.0, 8.357375]], "positions": [[1.431053, 1.439455, 8.354662], [4.301553, 1.431045, 0.002713], [1.439447, 4.309955, 8.354662], [4.309947, 4.301545, 0.002713], [0.003309, 2e-05, 2.089344], [2.867191, 2.87052, 2.089344], [1.431053, 1.439455, 4.181401], [4.301553, 1.431045, 4.175975], [1.439447, 4.309955, 4.181401], [4.309947, 4.301545, 4.175975], [5.737691, -2e-05, 6.268031], [2.873809, 2.87048, 6.268031], [-0.0, 0.0, 0.0], [2.8705, 2.8705, 0.0], [-0.0, 0.0, 4.178688], [2.8705, 2.8705, 4.178688], [2.870743, 0.000102, 2.089344], [-0.000243, 2.870602, 2.089344], [2.870257, -0.000102, 6.268031], [0.000243, 2.870398, 6.268031]]}}], "superlattice": {"thicknesses_A": {"BaSnO₃": 23.0, "BiGa₀.₅Sc₀.₅O₃": 25.7}, "atoms_held": [1, 3, 6, 8, 11, 14, 17, 20, 23, 26, 29, 31, 34, 36, 39, 42, 45, 48, 51, 53, 56, 59, 63, 66, 70, 73, 76, 79, 82, 85, 89, 92, 95, 98, 102, 105, 108, 111, 115, 118], "structure_before_relaxing_A": {"symbols": ["O", "O", "O", "O", "O", "O", "O", "O", "O", "O", "O", "O", "O", "O", "O", "O", "O", "O", "O", "O", "O", "O", "O", "O", "O", "O", "O", "O", "O", "O", "O", "O", "O", "Sn", "Sn", "Sn", "Sn", "Sn", "Sn", "Sn", "Sn", "Sn", "Sn", "Sn", "Ba", "Ba", "Ba", "Ba", "Ba", "Ba", "Ba", "Ba", "Ba", "Ba", "Ba", "O", "O", "O", "O", "O", "O", "O", "O", "O", "O", "O", "O", "O", "O", "O", "O", "O", "O", "O", "O", "O", "O", "O", "O", "O", "O", "O", "O", "O", "O", "O", "O", "O", "O", "O", "O", "O", "O", "O", "Ga", "Ga", "Ga", "Sc", "Sc", "Sc", "Sc", "Sc", "Sc", "Sc", "Ga", "Ga", "Ga", "Bi", "Bi", "Bi", "Bi", "Bi", "Bi", "Bi", "Bi", "Bi", "Bi", "Bi", "Bi", "Bi"], "cell": [[5.741, 0.0, 0.0], [0.0, 5.741, 0.0], [-0.016178, -0.69266, 48.64625]], "positions": [[1.414874, 0.746795, 48.643537], [1.431053, 1.439455, 8.354662], [1.431053, 1.439455, 16.712037], [4.301553, 1.431045, 8.360088], [4.301553, 1.431045, 16.717463], [1.423268, 3.617295, 48.643537], [1.439447, 4.309955, 8.354662], [1.439447, 4.309955, 16.712037], [4.309947, 4.301545, 8.360088], [4.309947, 4.301545, 16.717463], [0.003309, 2e-05, 2.089344], [0.003309, 2e-05, 10.446719], [0.003309, 2e-05, 18.804094], [2.867191, 2.87052, 2.089344], [2.867191, 2.87052, 10.446719], [2.867191, 2.87052, 18.804094], [1.431053, 1.439455, 4.181401], [1.431053, 1.439455, 12.538776], [1.431053, 1.439455, 20.896151], [4.301553, 1.431045, 4.175975], [4.301553, 1.431045, 12.53335], [4.301553, 1.431045, 20.890725], [1.439447, 4.309955, 4.181401], [1.439447, 4.309955, 12.538776], [1.439447, 4.309955, 20.896151], [4.309947, 4.301545, 4.175975], [4.309947, 4.301545, 12.53335], [4.309947, 4.301545, 20.890725], [5.737691, -2e-05, 6.268031], [-0.003309, -2e-05, 14.625406], [2.873809, 2.87048, 6.268031], [2.873809, 2.87048, 14.625406], [2.873809, 2.87048, 22.982781], [0.0, 0.0, -0.0], [0.0, 0.0, 8.357375], [0.0, 0.0, 16.71475], [2.8705, 2.8705, 8.357375], [2.8705, 2.8705, 16.71475], [0.0, 0.0, 4.178688], [0.0, 0.0, 12.536063], [0.0, 0.0, 20.893438], [2.8705, 2.8705, 4.178688], [2.8705, 2.8705, 12.536063], [2.8705, 2.8705, 20.893438], [2.870743, 0.000102, 2.089344], [2.870743, 0.000102, 10.446719], [2.870743, 0.000102, 18.804094], [-0.000243, 2.870602, 2.089344], [-0.000243, 2.870602, 10.446719], [-0.000243, 2.870602, 18.804094], [2.870257, -0.000102, 6.268031], [2.870257, -0.000102, 14.625406], [0.000243, 2.870398, 6.268031], [0.000243, 2.870398, 14.625406], [0.000243, 2.870398, 22.982781], [1.079339, 1.665214, 24.763783], [1.074361, 1.452088, 32.660235], [1.069383, 1.238962, 40.556687], [4.227742, 1.2171, 25.377079], [4.222764, 1.003974, 33.273531], [4.217786, 0.790848, 41.169983], [4.228986, 1.270382, 0.420185], [1.510769, 4.417337, 24.536709], [1.505791, 4.204211, 32.433161], [1.500813, 3.991085, 40.329613], [4.659172, 3.969222, 25.150005], [4.654194, 3.756096, 33.046457], [4.649216, 3.54297, 40.942909], [4.660416, 4.022504, 0.193111], [0.438274, 0.108683, 26.86285], [0.433296, -0.104443, 34.759302], [0.428318, -0.317569, 42.655754], [2.427249, 2.548691, 26.999164], [2.422271, 2.335565, 34.895616], [2.417293, 2.122439, 42.792068], [1.786183, 0.992159, 29.098231], [1.781205, 0.779033, 36.994683], [1.776227, 0.565907, 44.891135], [4.37878, 1.440274, 28.484935], [4.373802, 1.227148, 36.381387], [4.368824, 1.014022, 44.277839], [1.354753, 3.981037, 29.325305], [1.349775, 3.767911, 37.221757], [1.344797, 3.554785, 45.118209], [3.94735, 4.429151, 28.712009], [3.942372, 4.216025, 36.608461], [3.937394, 4.002899, 44.504913], [5.300238, -0.215246, 23.050938], [5.29526, -0.428372, 30.94739], [5.290282, 5.099502, 38.843842], [5.285304, 4.886376, 46.740294], [3.306284, 2.87262, 30.811076], [3.301306, 2.659494, 38.707528], [3.296328, 2.446368, 46.60398], [-0.001244, -0.053282, 24.956894], [-0.006222, -0.266408, 32.853346], [-0.0112, -0.479534, 40.749798], [2.869256, 2.817218, 24.956894], [2.864278, 2.604092, 32.853346], [2.8593, 2.390966, 40.749798], [2.8705, 2.8705, 0.0], [-0.003733, -0.159845, 28.90512], [-0.008711, -0.372971, 36.801572], [-0.013689, -0.586097, 44.698024], [2.866767, 2.710655, 28.90512], [2.861789, 2.497529, 36.801572], [2.856811, 2.284403, 44.698024], [2.871753, 0.243516, 27.163104], [2.866775, 0.03039, 35.059556], [2.861797, -0.182736, 42.956008], [-0.006231, 2.413857, 26.69891], [-0.011209, 2.200731, 34.595362], [5.724813, 1.987605, 42.491814], [2.866758, 5.39092, 22.750684], [2.86178, 5.177794, 30.647136], [2.856802, 4.964668, 38.543588], [2.851824, 4.751542, 46.44004], [-0.001236, 3.007453, 31.11133], [-0.006214, 2.794327, 39.007782], [-0.011192, 2.581201, 46.904234]]}, "structure_after_relaxing_A": {"symbols": ["O", "O", "O", "O", "O", "O", "O", "O", "O", "O", "O", "O", "O", "O", "O", "O", "O", "O", "O", "O", "O", "O", "O", "O", "O", "O", "O", "O", "O", "O", "O", "O", "O", "Sn", "Sn", "Sn", "Sn", "Sn", "Sn", "Sn", "Sn", "Sn", "Sn", "Sn", "Ba", "Ba", "Ba", "Ba", "Ba", "Ba", "Ba", "Ba", "Ba", "Ba", "Ba", "O", "O", "O", "O", "O", "O", "O", "O", "O", "O", "O", "O", "O", "O", "O", "O", "O", "O", "O", "O", "O", "O", "O", "O", "O", "O", "O", "O", "O", "O", "O", "O", "O", "O", "O", "O", "O", "O", "O", "Ga", "Ga", "Ga", "Sc", "Sc", "Sc", "Sc", "Sc", "Sc", "Sc", "Ga", "Ga", "Ga", "Bi", "Bi", "Bi", "Bi", "Bi", "Bi", "Bi", "Bi", "Bi", "Bi", "Bi", "Bi", "Bi"], "cell": [[5.741, 0.0, 0.0], [0.0, 5.741, 0.0], [-0.016178, -0.69266, 48.64625]], "positions": [[1.143082, 1.008088, 48.493923], [1.431053, 1.439455, 8.354662], [1.388076, 1.484143, 16.707732], [4.301553, 1.431045, 8.360088], [4.26049, 1.396033, 16.717325], [1.497659, 3.787825, 48.314213], [1.439447, 4.309955, 8.354662], [1.479208, 4.355345, 16.68263], [4.309947, 4.301545, 8.360088], [4.347155, 4.265739, 16.704258], [0.116994, -0.005324, 2.106228], [0.003309, 2e-05, 10.446719], [0.013779, -0.023282, 18.79351], [2.766414, 2.925385, 2.11757], [2.867191, 2.87052, 10.446719], [2.846388, 2.900753, 18.783808], [1.478298, 1.38784, 4.23232], [1.431053, 1.439455, 12.538776], [1.538463, 1.330598, 20.932778], [4.338216, 1.468381, 4.137857], [4.301553, 1.431045, 12.53335], [4.452909, 1.603945, 20.766007], [1.382501, 4.266458, 4.261762], [1.439447, 4.309955, 12.538776], [1.280962, 4.174471, 20.895135], [4.265312, 4.354159, 4.160565], [4.309947, 4.301545, 12.53335], [4.108997, 4.500871, 20.927771], [5.71009, 0.011163, 6.281477], [-0.003309, -2e-05, 14.625406], [2.898875, 2.866554, 6.271242], [2.873809, 2.87048, 14.625406], [3.009204, 3.05843, 22.912932], [-0.036787, 0.089281, 0.034925], [-0.0, -0.0, 8.357375], [-0.001636, 0.001797, 16.709317], [2.8705, 2.8705, 8.357375], [2.867732, 2.876318, 16.702913], [0.004961, 0.002587, 4.205329], [0.0, -0.0, 12.536063], [-0.001216, 0.01336, 20.882425], [2.858981, 2.875701, 4.184237], [2.8705, 2.8705, 12.536063], [2.866289, 2.854094, 20.852995], [2.871817, -0.013896, 2.129741], [2.870743, 0.000102, 10.446719], [2.862688, 0.012476, 18.809976], [-0.009522, 2.866988, 2.163956], [-0.000243, 2.870602, 10.446719], [0.002695, 2.878935, 18.763409], [2.869122, 0.000297, 6.282487], [2.870257, -0.000102, 14.625406], [-0.00264, 2.870747, 6.286619], [0.000243, 2.870398, 14.625406], [0.053827, 2.802074, 22.92588], [1.248344, 1.522937, 24.87915], [1.074361, 1.452088, 32.660235], [1.075476, 1.241298, 40.538093], [4.320836, 1.371095, 25.302412], [4.222764, 1.003974, 33.273531], [4.227335, 0.795791, 41.153895], [4.083121, 1.247397, 0.138754], [1.548361, 4.417506, 24.777275], [1.505791, 4.204211, 32.433161], [1.504509, 3.99164, 40.319262], [4.336287, 4.371805, 24.923949], [4.654194, 3.756096, 33.046457], [4.651099, 3.544347, 40.940064], [4.588618, 4.081027, 0.098642], [0.398507, 0.138246, 26.908219], [0.433296, -0.104443, 34.759302], [0.437456, -0.327497, 42.623732], [2.430925, 2.527825, 27.069682], [2.422271, 2.335565, 34.895616], [2.417496, 2.113568, 42.774597], [1.823264, 0.956299, 29.115314], [1.781205, 0.779033, 36.994683], [1.792144, 0.531577, 44.859796], [4.430872, 1.468904, 28.487454], [4.373802, 1.227148, 36.381387], [4.380598, 1.00268, 44.254428], [1.352551, 3.964569, 29.346149], [1.349775, 3.767911, 37.221757], [1.326277, 3.505105, 45.100966], [3.932068, 4.453695, 28.721751], [3.942372, 4.216025, 36.608461], [3.929974, 3.99674, 44.459557], [5.444571, -0.003942, 22.951675], [5.297077, -0.41865, 30.956637], [5.290282, 5.099502, 38.843842], [5.320099, 4.865936, 46.652154], [3.315047, 2.856708, 30.819769], [3.301306, 2.659494, 38.707528], [3.315438, 2.467463, 46.568262], [0.119561, -0.104653, 24.921014], [-0.006222, -0.266408, 32.853346], [-0.004122, -0.474764, 40.733145], [2.825474, 2.828107, 25.0393], [2.864278, 2.604092, 32.853346], [2.861758, 2.389689, 40.741396], [2.876272, 2.821142, 0.033571], [0.005871, -0.17595, 28.939637], [-0.008711, -0.372971, 36.801572], [0.003847, -0.62453, 44.634027], [2.892121, 2.701338, 28.934652], [2.861789, 2.497529, 36.801572], [2.845278, 2.26693, 44.67565], [2.893599, 0.23531, 27.145633], [2.866775, 0.03039, 35.059556], [2.880267, -0.195849, 42.925828], [0.046532, 2.329738, 26.714935], [-0.011209, 2.200731, 34.595362], [5.727771, 1.989513, 42.482813], [3.194929, 5.271795, 23.199299], [2.859801, 5.188283, 30.654625], [2.856802, 4.964668, 38.543588], [2.859216, 4.734372, 46.407586], [0.004419, 2.994827, 31.124886], [-0.006214, 2.794327, 39.007782], [-0.073985, 2.539694, 46.917319]]}}, "run_times": ["r²SCAN relaxation of a strained layer in the DFT code, 4 runs (20 atoms): 26 to 193 s each on 16 vCPUs (AMD EPYC, Intel Xeon).", "r²SCAN bands and permittivity of a strained layer in the DFT code, 2 runs (20 atoms): 129 to 321 s each on 16 vCPUs (Intel Xeon).", "r²SCAN, HSE06, dielectric-dependent hybrid and spin–orbit levels of a strained layer in the DFT code, 2 runs (20 atoms): 198 to 299 s each on 16 vCPUs (Intel Xeon).", "r²SCAN relaxation of the superlattice (120 atoms): 357 s on 16 vCPUs (AMD EPYC)."]}